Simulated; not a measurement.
{"formula": "ZnS", "space_group": "P6_3mc", "property": "core-level binding energy in X-ray photoemission", "of": {"line": "S 2p3/2"}, "method": {"name": "HSE06 without the valence electrons' spin–orbit coupling, with a core electron taken out of one atom in a supercell of 108 atoms, and the valence electrons relaxed (ΔSCF)", "program": "dft", "known_error": "In our tests without moments, this calculation in HSE06 missed 25 measured lines of B to Ti by 0.45 eV on average, mostly on the low side."}, "notes": ["The hole leaves the supercell charged. The DFT code adds 0.26 eV for its periodic images, with the electrons' permittivity of 5.4 that it gives in r²SCAN.", "Counted from the valence band's top, an energy tells as much of that top as of the atom's charge, and a spectrum that is counted from the Fermi level would lie higher.", "The sites of S are numbered as the structure lists them, and a value without a site is the mean over its atoms.", "The energies are the calculation's own, with no measured line to set their scale. In the supercell, the DFT code's search for a lower state of the electrons was off. Satellites, vibrations and surfaces are left out.", "The remaining notes are on the crystal's structure and ground state.", "The gap in r²SCAN is typically 20 to 30% too narrow, by our tests."], "values": {"binding_energy_from_the_valence_band_top_eV": 160.34, "binding_energy_from_the_valence_band_top_by_site_eV": {"S1": 160.33, "S2": 160.35, "S3": 160.35}, "counted_from": "the valence band's top"}, "structure": {"cell": {"a": 3.81, "c": 18.689}, "sites": [["Zn", "2a", 0, 0, 0], ["Zn", "2b", "1/3", "2/3", 0.1668], ["Zn", "2b", "1/3", "2/3", 0.8332], ["S", "2a", 0, 0, 0.1251], ["S", "2b", "1/3", "2/3", 0.2916], ["S", "2b", "1/3", "2/3", 0.9581]], "relaxed_in": "r²SCAN", "starting_structure": "a calculated one from the Materials Project"}, "ground_state": {"method": "r²SCAN", "program": "dft", "energy_above_hull_meV_per_atom": 0, "magnetic_order": "none"}, "notes_on_the_results": {"notes": ["The same calculation in plain r²SCAN gives a mean of 162.87 eV. Part of that difference is the core's own, and alike in all of the element's crystals."]}, "run_times": {"this_property": ["HSE06 single point (12 atoms, 36 k-points): 18 s on 16 vCPUs (AMD EPYC).", "r²SCAN DFPT permittivity and Born charges with their ground state (12 atoms, 128 k-points, further k-points of its own for the field's response): 18 s on 16 vCPUs (AMD EPYC).", "pydefect, image-charge correction: 2 s on 4 vCPUs (AMD EPYC).", "HSE06 ΔSCF core-level binding energy from a ground state and a spin-polarised core-hole run, 3 runs (108 atoms, 4 k-points): 29 to 38 min each on 32 vCPUs (Intel Xeon), summing to 1.7 h.", "r²SCAN single point (12 atoms, 36 k-points): 7 s on 4 vCPUs (AMD EPYC).", "r²SCAN ΔSCF core-level binding energy from a ground state and a spin-polarised core-hole run, 3 runs (108 atoms, 4 k-points): 1.9 to 2.6 min each on 16 vCPUs (AMD EPYC), summing to 6.5 min.", "Together these used 56 vCPU-hours."]}}